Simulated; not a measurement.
{"formula": "Cs3Bi2I6Cl3", "space_group": "P-3m1", "property": "relaxed structure and ground state", "method": {"name": "AM05", "program": "VASP 6.6.1", "in_general": "The crystal is relaxed with density functional theory in VASP, a plane-wave PAW code, using AM05, a GGA functional, with spin. DFT starts from a learned potential's guess (PET-MAD or PET-OMat) where that lies near the starting structure, and from the starting structure too where the guess goes far. A few collinear magnetic orders are tried wherever a moment survives, and the relaxation keeps the starting symmetry unless such an order lowers it. All this is at 0 K, for perfectly ordered crystals, without zero-point energy, spin–orbit coupling, a Hubbard U or long-range dispersion forces. VASP gives the energies, forces and stresses, and our own optimiser moves the atoms and the cell, with the stress corrected for the finite cutoff.", "caveats": ["Spin–orbit coupling, which is left out, may narrow this gap. In our tests on 266 insulators with bismuth, pooled over methods from PBE and r²SCAN to hybrids and G₀W₀, it took 0.45 eV off the gap in the median, and up to 1.7."]}, "structure": {"cell": {"a": 8.334, "c": 10.258}, "sites": [["Cs", "1a", 0, 0, 0], ["Cs", "2d", "1/3", "2/3", 0.3024], ["Bi", "2d", "1/3", "2/3", 0.8395], ["I", "6i", 0.165, 0.835, 0.6792], ["Cl", "3e", 0.5, 0, 0]], "relaxed_in": "AM05", "starting_structure": "a calculated one, made by putting other elements into a structure from the Materials Project or the Crystallography Open Database and relaxing it with the learned potential PET-OMat", "before_relaxation": {"space_group": "P-3m1", "cell": {"a": 8.418, "c": 10.367}, "sites": [["Cs", "1a", 0, 0, 0], ["Cs", "2d", "1/3", "2/3", 0.3162], ["Bi", "2d", "1/3", "2/3", 0.8423], ["I", "6i", 0.1659, 0.8341, 0.679], ["Cl", "3e", 0.5, 0, 0]]}}, "values": {"volume_Å3_per_atom": 44.07, "density_g_per_cm3": 4.53, "band_gap_eV": 2.12, "least_direct_gap_eV": 2.19, "magnetic_order": "none"}, "notes_on_the_results": {"notes": ["Relaxed Cs₃Bi₂I₆Cl₃: space group P-3m1, 14 atoms in the primitive cell, 44.07 Å³ per atom, 4.53 g/cm³", "Neighbours: Cs1 has 6 I at 4.06 Å and 6 Cl at 4.17 Å [CsI₆Cl₆ cuboctahedron]. Cs2 has 3 Cl at 3.93 Å and 9 I (6 at 4.17 and 3 at 4.56 Å) [CsCl₃I₉ cuboctahedron]. Bi has 3 Cl at 2.92 Å and 3 I at 2.93 Å. I has 1 Bi at 2.93 Å and 4 Cs (1 at 4.06, 2 at 4.17 and 1 at 4.56 Å). Cl has 2 Bi at 2.92 Å (180° apart) and 4 Cs (2 at 3.93 and 2 at 4.17 Å).", "Elemental Cl couldn't be calculated in AM05, so there is no formation energy.", "Magnetism: no moments survive from a start with parallel spins.", "Band gap (AM05): 2.12 eV, indirect, from A to Γ. The least direct gap is 2.19 eV, at Γ. Spin–orbit coupling, which is left out, may narrow this gap. In our tests on 266 insulators with bismuth, pooled over methods from PBE and r²SCAN to hybrids and G₀W₀, it took 0.45 eV off the gap in the median, and up to 1.7."]}, "run_times": {"this_calculation": ["The learned potential PET-MAD, first guess at the structure, which DFT may not use (14 atoms): 13 s on 4 vCPUs (Intel Xeon).", "VASP, AM05 single point (14 atoms, 18 k-points, spin-polarised, light settings): 68 s on 16 vCPUs (Intel Xeon).", "The learned potential PET-OMat, finite-difference Hessian to precondition DFT's relaxation, 2 runs (14 atoms): 9 s each on 4 vCPUs.", "VASP, AM05 relaxation, 2 runs (14 atoms): 3.0 min (36 k-points, 3 steps) and 14 min (18 k-points, 10 steps) on 16 vCPUs.", "VASP, AM05 single point with band energies (14 atoms, 18 k-points, bands at 44 k-points): 5.2 min on 16 vCPUs (AMD EPYC).", "Together these used 6.2 vCPU-hours."]}}